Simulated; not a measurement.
{"formula": "TiNbFe2", "space_group": "P4/mmm", "property": "magnetic ground state among collinear orders", "method": {"name": "r²SCAN", "program": "dft", "known_error": "On metals of V to Ni other than oxides and halides in our tests, it told rightly whether a magnet has a net moment or is an antiferromagnet in 82 of 96, made strong magnets' net moments 14% too large on average, and gave moments to 13 of 22 that have no magnetic order. Its competing phases and elements may have used any of our builds. Put on one zero, their energies agreed within 0.13 meV per atom in nine of ten, but about one magnetic run in fifty ended in another state."}, "notes": ["The moments are spins alone, and a site's is that within a sphere whose radius is about 0.4 of its atom's shortest bond.", "The polarisation is averaged over about 0.1 eV.", "Moments that are too large can reverse the polarisation's sign, as they do in iron.", "r²SCAN puts the magnetic metals Cr, Fe and Co too low in energy beside many of their compounds, so one that has been made can seem unstable, most of all where that element is among its competing phases.", "In our tests r²SCAN made most magnetic metals' net moments too large, a few by over half. A weak moment can be several times too large, and even a large one may not be real."], "caution": "Some of these results are doubtful; see the notes after them.", "structure": {"cell": {"a": 3.038, "c": 6.088}, "sites": [["Ti", "1a", 0, 0, 0], ["Nb", "1b", 0, 0, 0.5], ["Fe", "2h", 0.5, 0.5, 0.2468]], "relaxed_in": "r²SCAN", "starting_structure": "a calculated one from the Alexandria database"}, "values": {"magnetic_order": "ferrimagnetic", "kind_of_order_is_decided_in_this_method": true, "net_moment_μB_per_formula_unit": 1.38, "magnetisation_T": 0.29, "site_moments_μB": {"Ti": -0.8, "Nb": -0.54, "Fe": 1.77}, "spin_polarisation_at_fermi_level_percent": 5, "list_of_orders": [{"order": "the ground state's order (spins opposed in all of the Fe–Ti pairs at 2.62 Å, none of the Fe–Fe pairs at 3.00 Å, none at 3.04 Å and none at 3.07 Å)", "energy_meV_per_magnetic_atom": 0}, {"order": "spins opposed in all of the Fe–Ti pairs at 2.62 Å, none of the Fe–Fe pairs at 3.00 Å, none at 3.04 Å and all at 3.07 Å", "energy_meV_per_magnetic_atom": 19.3}, {"order": "spins opposed in none of the Fe–Fe pairs at 3.00 Å, half at 3.04 Å and none at 3.07 Å (no moment on Ti)", "energy_meV_per_magnetic_atom": 25}]}, "ground_state": {"method": "r²SCAN", "program": "dft", "energy_above_hull_meV_per_atom": 94}, "notes_on_the_results": {"notes": ["By their coarse meshes of k-points, the list's energies can be several meV off.", "Another structure of this formula, one built by analogy in space group Fm-3m, lies 12 meV per atom below the crystal.", "This is the lowest state found from 20 collinear starts. The list's distances and energies, per Fe, are from rougher runs with fewer k-points, on the structure relaxed from parallel spins. Some spins of a parallel start turned over by themselves, so there is no relaxed parallel state to compare with. The list leaves out further states, from +27 up."]}}